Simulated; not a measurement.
{"material": "amorphous La₂Si₂O₇ on GaN", "family": "amorphous insulators on GaN and silicon carbide", "design": {"channel": "GaN", "host": "Si", "guest": "La", "share": 0.5, "nitrogen": 0}, "what": "band alignment of amorphous La₂Si₂O₇ on GaN(0001)", "method": "The line-up is the mean of 10 stacks in r²SCAN, and the insulator's edges are the median of 6 vibrating cells in dielectric-dependent PBE0. All were quenched with the learned potential PET-MAD. The channel's edges are HSE06's, with spin–orbit coupling. The code is our DFT code, but for the channel's lattice and spin–orbit shift and the permittivity, which are VASP's. The interfaces are abrupt, with no interlayer. A stack has a gap if r²SCAN gives it over 0.3 eV at its one k-point. The others are averaged in, and the barriers are unsound if they are the majority. The optical permittivity is from r²SCAN in VASP.", "check_against_measurements": {"summary": "Barriers for holes were compared with 18 photoemission values from three groups, mostly of simple oxides on GaN. A change of insulator within one group's values was 0.63 eV off, against 1.03 eV for predicting no change, but among the metal oxides alone it was hardly better than predicting no change. Barriers for electrons failed the same check (1.6 eV off, no better than no change), and oxynitrides, the interface's own dipole and the other properties are unchecked.", "properties": {"barrier for holes": {"bar": "missed, with an error in a change of 0.63 eV, where 0.5 was allowed and predicting no change gives 1.03", "least_change_taken_as_resolved": "0.65 eV"}}, "failed": {"barrier for electrons": "an error in a change of 1.63 eV, against a bar of 0.50 and 1.60 for predicting no change"}}, "known_limit": "Against 12 measured cases on GaN and SiC, ten of this method's conduction edges were within about 0.8 eV, as often high as low. MgO's was about 3 eV too low, and that of an oxide of Al and Ti 1.5 eV too high. So a change in the barrier for electrons between insulators was no better than predicting none.", "caveats": ["By our own rule, a cell is partly crystallised if its cations' strongest Bragg peak is over half a perfect crystal's. Glassy ones have 0.15 to 0.4 of it, and some lie between.", "The hybrid's gaps of these glasses can miss those of real films by about 2 eV either way. Silica's is 9.9 eV against a measured 8.9 (Afanas'ev and Stesmans, 2000), and MgO's barriers on GaN are 2.3 eV for holes and 0.1 for electrons, against a measured 1.2 and 2.8 (Supardan and colleagues, 2019)."], "against_photoemission": "This very pair wasn't compared. In the check's La₂O₃ on GaN, the barrier for holes is 0.97 eV below one group's measured value. In the check's SiO₂ on GaN, the barrier for holes is within 0.1 eV of the median of 2 series of measurements (whose values span 1.2 eV). This design may miss by another amount.", "percent_of_stacks_with_a_gap": 100.0, "channel_gap_ev": 3.154, "values": {"electron_barrier_ev": 2.631, "hole_barrier_ev": 0.967, "insulator_gap_ev": 6.752, "density_g_cm3": 4.48, "optical_permittivity": 3.163}, "standard_errors_of_sampling": {"electron_barrier_ev": 0.152, "hole_barrier_ev": 0.115, "insulator_gap_ev": 0.144, "density_g_cm3": 0.024, "optical_permittivity": 0.019}, "partly_crystallised_but_counted_with_the_rest": {"stacks": "0 of 10", "cells_of_the_glass": "0 of 6"}, "definitions": "The barrier for holes is the channel's valence edge less the insulator's, and that for electrons is the insulator's conduction edge less the channel's. By our own rule, the glass's valence edge passes over one filled level for every 20 anions, which in oxides usually puts it 0.2 to 0.7 eV under the highest, and with nitrogen can put it further. Its conduction edge passes over up to as many empty levels that are spread over fewer than ten atoms.", "run_times": ["r²SCAN and HSE06 on the channel's crystal in our DFT code (4 atoms): 11 s on 16 vCPUs (Intel Xeon).", "melt, quench and vibrations of the glass with PET-MAD, 6 runs (99 atoms): 2,179 to 2,580 s each on 4 vCPUs (AMD EPYC).", "r²SCAN relaxation of the glass in our DFT code, 6 runs (99 atoms): 121 to 336 s each on 16 vCPUs (AMD EPYC, Intel Xeon).", "levels of the glass in our DFT code, once with HSE06 and twice with dielectric-dependent PBE0, 6 runs (99 atoms): 197 to 767 s each on 16 vCPUs (AMD EPYC, Intel Xeon).", "melt and quench of the insulator on the channel with PET-MAD, 10 runs (287 atoms): 859 to 2,000 s each on 16 vCPUs (AMD EPYC, Intel Xeon).", "r²SCAN relaxation of the stack in our DFT code, 10 runs (377 atoms): 502 to 1,003 s each on 16 vCPUs (AMD EPYC, Intel Xeon)."]}